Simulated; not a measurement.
{"formula": "YMgAgAl", "space_group": "F-43m", "property": "plasma frequency and Fermi velocity", "method": {"name": "r²SCAN", "program": "The DFT code and BoltzTraP2 26.3.1", "known_error": "In our tests on 28 metals, its plasma frequencies missed the measured ones by 13% in the median and were mostly too high, most of all in the magnets Fe and FeSn, at 1.7 and 2.6 times the measured."}, "notes": ["BoltzTraP2 interpolated the bands from 104 irreducible k-points. The sums over the Fermi surface are at 300 K, without spin–orbit coupling. The plasma frequency is Drude's, unscreened. All electrons are taken to have one mean free path λ, which isn't calculated. Correlations that make electrons heavier are left out."], "values": {"plasma_frequency_eV": 5.27, "rms_fermi_velocity_1e5_m_per_s": 8.26, "resistivity_times_mean_free_path_1e-16_ohm_m2": 14.7}, "structure": {"cell": {"a": 6.953}, "sites": [["Y", "4a", 0, 0, 0], ["Mg", "4b", 0.5, 0.5, 0.5], ["Ag", "4c", 0.25, 0.25, 0.25], ["Al", "4d", 0.75, 0.75, 0.75]], "relaxed_in": "r²SCAN", "starting_structure": "a calculated one from the Alexandria database"}, "ground_state": {"method": "r²SCAN", "program": "dft", "energy_above_hull_meV_per_atom": 65, "magnetic_order": "none"}, "notes_on_the_results": {"notes": ["On their own k-mesh, these sums have 0.33 states per eV and atom at the Fermi level."]}, "run_times": {"this_property": ["r²SCAN single point with band energies, 3 runs (4 atoms, 8×8×8 k-mesh): from 7 s (bands at 45 k-points) to 12 s (bands at 320 k-points) on 4 vCPUs (AMD EPYC), summing to 28 s.", "BoltzTraP2, band interpolation and Boltzmann transport, 2 runs (4 atoms, 2 bands): 7 s (45 irreducible k-points) and 8 s (104 irreducible k-points) on 4 vCPUs (AMD EPYC).", "Together these used 2.9 vCPU-minutes."]}}